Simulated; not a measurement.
{"formula": "CrP2O7", "space_group": "P2_1", "property": "infrared spectrum", "method": {"name": "r²SCAN+U (U = 1 eV on Cr), from the harmonic vibrations at Γ and the Born charges, with those charges from Berry phases, and with the electronic permittivity in HSE06", "program": "dft", "known_error": "In our tests of r²SCAN on 200 measured infrared and Raman lines of 41 crystals, half of the frequencies were within 1.6% and nine in ten within 7%, soft ones worst, but no intensity was compared with a measurement; none of those tests was on a magnet."}, "notes": ["In our tests HSE06's electronic permittivity was 5% below the measured one in MnO, and 7 to 25% below PBEsol+U's in four oxides.", "By symmetry, the optical modes are 29A + 28B, seen in both Raman and infrared spectra.", "Only a few kinds of bond are examined in naming a mode's motion, so it may also stretch others.", "The lines are at their harmonic, transverse frequencies. Stability away from Γ wasn't calculated. Intensities are areas, averaged over directions and for a mole of the formula as it's written. A relative one has the largest as 100. Brackets give the direction of the field that is absorbed. Only the main shares of the kinetic energy are given.", "The remaining notes are on the crystal's structure and ground state.", "r²SCAN+U can choose the wrong magnetic order, or give one to a crystal that really has none."], "structure": {"cell": {"a": 4.726, "b": 7.891, "c": 6.898, "beta": 106.08}, "sites": [["Cr", "2a", 0.2224, 0, 0.229], ["P", "2a", 0.2313, 0.7371, 0.6081], ["P", "2a", 0.3862, 0.315, 0.0031], ["O", "2a", 0.0324, 0.1834, 0.3219], ["O", "2a", 0.1379, 0.8399, 0.4188], ["O", "2a", 0.1406, 0.4448, 0.9545], ["O", "2a", 0.2828, 0.1351, 0.0114], ["O", "2a", 0.4186, 0.8237, 0.1406], ["O", "2a", 0.4211, 0.8639, 0.7756], ["O", "2a", 0.4262, 0.5833, 0.5955]], "relaxed_in": "r²SCAN+U (U = 1 eV on Cr)", "starting_structure": "a calculated one from the Materials Project"}, "values": {"infrared_active_lines": 57, "strongest_line_cm-1": 980, "its_intensity_km_per_mol": 3272, "total_intensity_km_per_mol": 15135, "highest_polar_longitudinal_frequency_cm-1": 1267, "lines": [{"frequency_cm-1": 74, "symmetry": "A (∥ b)", "relative_intensity": 0, "raman_active": true, "kinetic_energy": "O 66%, P 28%"}, {"frequency_cm-1": 92, "symmetry": "B (⊥ b)", "relative_intensity": 0, "raman_active": true, "kinetic_energy": "O 90%"}, {"frequency_cm-1": 111, "symmetry": "A (∥ b)", "relative_intensity": 0, "raman_active": true, "kinetic_energy": "O 90%", "motion": "bends P₂O₇ groups"}, {"frequency_cm-1": 162, "symmetry": "A (∥ b)", "relative_intensity": 0, "raman_active": true, "kinetic_energy": "O 57%, P 22%, Cr 21%"}, {"frequency_cm-1": 172, "symmetry": "B (⊥ b)", "relative_intensity": 0, "raman_active": true, "kinetic_energy": "O 80%"}, {"frequency_cm-1": 197, "symmetry": "A (∥ b)", "relative_intensity": 0, "raman_active": true, "kinetic_energy": "O 76%"}, {"frequency_cm-1": 200, "symmetry": "B (⊥ b)", "relative_intensity": 0, "raman_active": true, "kinetic_energy": "O 77%, P 19%"}, {"frequency_cm-1": 211, "symmetry": "B (⊥ b)", "relative_intensity": 2, "raman_active": true, "kinetic_energy": "O 82%, P 16%"}, {"frequency_cm-1": 212, "symmetry": "A (∥ b)", "relative_intensity": 0, "raman_active": true, "kinetic_energy": "O 82%, P 17%"}, {"frequency_cm-1": 236, "symmetry": "A (∥ b)", "relative_intensity": 0, "raman_active": true, "kinetic_energy": "O 57%, Cr 41%"}, {"frequency_cm-1": 248, "symmetry": "B (⊥ b)", "relative_intensity": 0, "raman_active": true, "kinetic_energy": "O 79%", "motion": "bends P₂O₇ groups"}, {"frequency_cm-1": 250, "symmetry": "B (⊥ b)", "relative_intensity": 7, "raman_active": true, "kinetic_energy": "O 68%, Cr 28%"}, {"frequency_cm-1": 258, "symmetry": "A (∥ b)", "relative_intensity": 0, "raman_active": true, "kinetic_energy": "O 72%, Cr 15%", "motion": "bends P₂O₇ groups"}, {"frequency_cm-1": 273, "symmetry": "A (∥ b)", "relative_intensity": 2, "raman_active": true, "kinetic_energy": "O 73%, Cr 16%", "motion": "turns P₂O₇ groups"}, {"frequency_cm-1": 289, "symmetry": "B (⊥ b)", "relative_intensity": 9, "raman_active": true, "kinetic_energy": "O 60%, Cr 29%"}, {"frequency_cm-1": 298, "symmetry": "A (∥ b)", "relative_intensity": 0, "raman_active": true, "kinetic_energy": "O 54%, Cr 39%"}, {"frequency_cm-1": 306, "symmetry": "B (⊥ b)", "relative_intensity": 11, "raman_active": true, "kinetic_energy": "O 65%, Cr 27%", "motion": "bends P₂O₇ groups"}, {"frequency_cm-1": 329, "symmetry": "A (∥ b)", "relative_intensity": 1, "raman_active": true, "kinetic_energy": "O 72%"}, {"frequency_cm-1": 333, "symmetry": "B (⊥ b)", "relative_intensity": 25, "raman_active": true, "kinetic_energy": "O 69%, Cr 29%", "motion": "bends P₂O₇ groups"}, {"frequency_cm-1": 354, "symmetry": "A (∥ b)", "relative_intensity": 0, "raman_active": true, "kinetic_energy": "O 82%, P 17%", "motion": "bends P₂O₇ groups"}, {"frequency_cm-1": 365, "symmetry": "B (⊥ b)", "relative_intensity": 9, "raman_active": true, "kinetic_energy": "O 61%, Cr 27%", "motion": "bends P₂O₇ groups"}, {"frequency_cm-1": 380, "symmetry": "B (⊥ b)", "relative_intensity": 11, "raman_active": true, "kinetic_energy": "O 92%", "motion": "bends P₂O₇ groups"}, {"frequency_cm-1": 387, "symmetry": "A (∥ b)", "relative_intensity": 16, "raman_active": true, "kinetic_energy": "O 74%, Cr 19%", "motion": "bends P₂O₇ groups"}, {"frequency_cm-1": 398, "symmetry": "A (∥ b)", "relative_intensity": 1, "raman_active": true, "kinetic_energy": "O 82%", "motion": "bends P₂O₇ groups"}, {"frequency_cm-1": 400, "symmetry": "B (⊥ b)", "relative_intensity": 1, "raman_active": true, "kinetic_energy": "O 85%", "motion": "bends P₂O₇ groups"}, {"frequency_cm-1": 426, "symmetry": "A (∥ b)", "relative_intensity": 12, "raman_active": true, "kinetic_energy": "O 83%", "motion": "bends P₂O₇ groups"}, {"frequency_cm-1": 436, "symmetry": "A (∥ b)", "relative_intensity": 2, "raman_active": true, "kinetic_energy": "O 85%", "motion": "bends P₂O₇ groups"}, {"frequency_cm-1": 440, "symmetry": "B (⊥ b)", "relative_intensity": 1, "raman_active": true, "kinetic_energy": "O 81%", "motion": "bends P₂O₇ groups"}, {"frequency_cm-1": 478, "symmetry": "B (⊥ b)", "relative_intensity": 2, "raman_active": true, "kinetic_energy": "O 59%, Cr 25%, P 15%", "motion": "bends P₂O₇ groups"}, {"frequency_cm-1": 495, "symmetry": "B (⊥ b)", "relative_intensity": 6, "raman_active": true, "kinetic_energy": "O 70%, P 28%", "motion": "bends P₂O₇ groups"}, {"frequency_cm-1": 504, "symmetry": "B (⊥ b)", "relative_intensity": 9, "raman_active": true, "kinetic_energy": "O 60%, P 27%", "motion": "bends P₂O₇ groups"}, {"frequency_cm-1": 506, "symmetry": "A (∥ b)", "relative_intensity": 4, "raman_active": true, "kinetic_energy": "O 64%, P 25%", "motion": "bends P₂O₇ groups"}, {"frequency_cm-1": 515, "symmetry": "A (∥ b)", "relative_intensity": 2, "raman_active": true, "kinetic_energy": "O 70%, P 24%", "motion": "bends P₂O₇ groups"}, {"frequency_cm-1": 532, "symmetry": "A (∥ b)", "relative_intensity": 0, "raman_active": true, "kinetic_energy": "O 57%, P 29%", "motion": "bends P₂O₇ groups"}, {"frequency_cm-1": 551, "symmetry": "B (⊥ b)", "relative_intensity": 6, "raman_active": true, "kinetic_energy": "O 62%, P 24%", "motion": "bends P₂O₇ groups"}, {"frequency_cm-1": 571, "symmetry": "B (⊥ b)", "relative_intensity": 0, "raman_active": true, "kinetic_energy": "O 72%, P 24%", "motion": "bends P₂O₇ groups"}, {"frequency_cm-1": 584, "symmetry": "A (∥ b)", "relative_intensity": 0, "raman_active": true, "kinetic_energy": "O 65%, P 22%", "motion": "bends P₂O₇ groups"}, {"frequency_cm-1": 604, "symmetry": "B (⊥ b)", "relative_intensity": 1, "raman_active": true, "kinetic_energy": "O 74%, P 23%", "motion": "bends P₂O₇ groups"}, {"frequency_cm-1": 607, "symmetry": "A (∥ b)", "relative_intensity": 0, "raman_active": true, "kinetic_energy": "O 73%, P 19%", "motion": "bends P₂O₇ groups"}, {"frequency_cm-1": 622, "symmetry": "A (∥ b)", "relative_intensity": 0, "raman_active": true, "kinetic_energy": "O 58%, P 31%", "motion": "bends P₂O₇ groups"}, {"frequency_cm-1": 642, "symmetry": "B (⊥ b)", "relative_intensity": 10, "raman_active": true, "kinetic_energy": "O 60%, P 27%", "motion": "bends P₂O₇ groups"}, {"frequency_cm-1": 764, "symmetry": "A (∥ b)", "relative_intensity": 7, "raman_active": true, "kinetic_energy": "P 50%, O 49%", "motion": "stretches P–O symmetrically"}, {"frequency_cm-1": 789, "symmetry": "B (⊥ b)", "relative_intensity": 0, "raman_active": true, "kinetic_energy": "O 50%, P 46%", "motion": "stretches P–O symmetrically"}, {"frequency_cm-1": 904, "symmetry": "A (∥ b)", "relative_intensity": 17, "raman_active": true, "kinetic_energy": "O 76%, P 24%", "motion": "stretches P–O"}, {"frequency_cm-1": 933, "symmetry": "B (⊥ b)", "relative_intensity": 11, "raman_active": true, "kinetic_energy": "O 67%, P 32%", "motion": "stretches P–O antisymmetrically"}, {"frequency_cm-1": 954, "symmetry": "B (⊥ b)", "relative_intensity": 33, "raman_active": true, "kinetic_energy": "O 75%, P 25%", "motion": "stretches P–O antisymmetrically"}, {"frequency_cm-1": 955, "symmetry": "A (∥ b)", "relative_intensity": 1, "raman_active": true, "kinetic_energy": "O 68%, P 31%", "motion": "stretches P–O antisymmetrically"}, {"frequency_cm-1": 980, "symmetry": "B (⊥ b)", "relative_intensity": 100, "raman_active": true, "kinetic_energy": "O 65%, P 34%", "motion": "stretches P–O antisymmetrically"}, {"frequency_cm-1": 982, "symmetry": "A (∥ b)", "relative_intensity": 0, "raman_active": true, "kinetic_energy": "O 63%, P 36%", "motion": "stretches P–O antisymmetrically"}, {"frequency_cm-1": 1052, "symmetry": "A (∥ b)", "relative_intensity": 8, "raman_active": true, "kinetic_energy": "O 89%", "motion": "stretches P–O"}, {"frequency_cm-1": 1056, "symmetry": "B (⊥ b)", "relative_intensity": 25, "raman_active": true, "kinetic_energy": "O 93%", "motion": "stretches P–O"}, {"frequency_cm-1": 1069, "symmetry": "B (⊥ b)", "relative_intensity": 18, "raman_active": true, "kinetic_energy": "O 73%, P 26%", "motion": "stretches P–O"}, {"frequency_cm-1": 1091, "symmetry": "A (∥ b)", "relative_intensity": 42, "raman_active": true, "kinetic_energy": "O 63%, P 37%", "motion": "stretches P–O antisymmetrically"}, {"frequency_cm-1": 1095, "symmetry": "A (∥ b)", "relative_intensity": 6, "raman_active": true, "kinetic_energy": "O 78%, P 22%", "motion": "stretches P–O"}, {"frequency_cm-1": 1125, "symmetry": "B (⊥ b)", "relative_intensity": 24, "raman_active": true, "kinetic_energy": "O 69%, P 31%", "motion": "stretches P–O"}, {"frequency_cm-1": 1157, "symmetry": "A (∥ b)", "relative_intensity": 13, "raman_active": true, "kinetic_energy": "O 70%, P 30%", "motion": "stretches P–O"}, {"frequency_cm-1": 1232, "symmetry": "B (⊥ b)", "relative_intensity": 4, "raman_active": true, "kinetic_energy": "O 61%, P 39%", "motion": "stretches P–O antisymmetrically"}]}, "ground_state": {"method": "r²SCAN+U", "program": "dft", "energy_above_hull_meV_per_atom": 24, "magnetic_order": "ferromagnetic"}, "notes_on_the_results": {"notes": ["The Born charges, as means over directions and each element's atoms, are 5.39 for Cr, 4.75 for P and −2.13 for O. A line's dipole needn't follow from the mean Born charges, since their principal values run from 4.44 to 6.60 for Cr, from 2.33 to 5.99 for P and from −4.68 to −0.74 for O.", "The remaining notes are on the crystal's structure and ground state.", "In our tests on oxides of tetravalent or pentavalent Cr, so narrow a gap in r²SCAN with a U was typically a quarter of HSE06's. So it may be several times too narrow, though the only one that we could set against measurement was too wide."]}, "run_times": {"this_property": ["r²SCAN+U finite-difference Γ-point phonons with their ground state (20 atoms, 160 k-points, spin-polarised): 55 s on one H100 GPU.", "r²SCAN+U single point with Berry-phase polarisation, 24 runs (20 atoms, 240 k-points, spin-polarised): 27 to 67 s each on 16 vCPUs, summing to 19 min.", "r²SCAN+U single point with Berry-phase polarisation, 33 runs (20 atoms, 240 k-points, spin-polarised): 1.7 to 8.7 min each on 4 vCPUs, summing to 2.1 h.", "r²SCAN+U single point with Berry-phase polarisation, 4 runs (20 atoms, 240 k-points, spin-polarised): 5 s each on one H100 GPU, summing to 20 s.", "HSE06 single point (20 atoms, 36 k-points, spin-polarised): 9.5 min on 16 vCPUs (AMD EPYC).", "HSE06 DFPT permittivity and Born charges with their ground state (20 atoms, 36 k-points, further k-points of its own for the field's response, spin-polarised): 9.6 min on 32 vCPUs (Intel Xeon).", "Together these used 21 vCPU-hours and 76 s of an H100."]}}